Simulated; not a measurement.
{"formula": "Hf4IrPd3", "space_group": "Pm", "property": "electric field gradients and quadrupole couplings", "method": {"name": "r²SCAN", "program": "our DFT code", "known_error": "These runs use's own PAW data, which differ from the ground state's."}, "notes": ["The gradients are for atoms at rest. Vzz is the tensor's principal value of largest size. A coupling is the size of eQVzz/h, for the isotope's tabulated quadrupole moment Q (Stone, IAEA, INDC(NDS)-0833, 2021). A site's number counts its element's sites in the structure's order.", "Spin–orbit coupling is left out, which can move the gradients at and beside Hf and Ir. In our tests it moved some heavy elements' by next to nothing, and Bi's in Bi₂Se₃ by over half."], "caution": "Some of these results are doubtful; see the notes after them.", "values": {"sites": {"Hf1": {"Vzz_1e21_V_per_m2": -16.3, "asymmetry": 0.49, "isotope": "177Hf", "quadrupole_coupling_size_MHz": 1331, "highest_NQR_line_MHz": 278}, "Hf2": {"Vzz_1e21_V_per_m2": 18.5, "asymmetry": 0.94, "isotope": "177Hf", "quadrupole_coupling_size_MHz": 1504, "highest_NQR_line_MHz": 291}, "Hf3": {"Vzz_1e21_V_per_m2": 13.7, "asymmetry": 0.27, "isotope": "177Hf", "quadrupole_coupling_size_MHz": 1114, "highest_NQR_line_MHz": 237}, "Hf4": {"Vzz_1e21_V_per_m2": 19.2, "asymmetry": 0.35, "isotope": "177Hf", "quadrupole_coupling_size_MHz": 1567, "highest_NQR_line_MHz": 332}, "Ir": {"Vzz_1e21_V_per_m2": 26.0, "asymmetry": 0.12, "Vzz_axis": "at 86° to its shortest bond (to Hf)", "isotope": "191Ir", "quadrupole_coupling_size_MHz": 512, "highest_NQR_line_MHz": 257}, "Pd1": {"Vzz_1e21_V_per_m2": 6.13, "asymmetry": 0.57, "isotope": "105Pd", "quadrupole_coupling_size_MHz": 97.9, "highest_NQR_line_MHz": 27.8}, "Pd2": {"Vzz_1e21_V_per_m2": 8.1, "asymmetry": 0.29, "isotope": "105Pd", "quadrupole_coupling_size_MHz": 129, "highest_NQR_line_MHz": 38.2}, "Pd3": {"Vzz_1e21_V_per_m2": 8.81, "asymmetry": 0.3, "isotope": "105Pd", "quadrupole_coupling_size_MHz": 141, "highest_NQR_line_MHz": 41.5}}}, "structure": {"cell": {"a": 5.383, "b": 4.408, "c": 6.199, "beta": 89.51}, "sites": [["Hf", "1a", 0, 0, 0], ["Hf", "1a", 0.2292, 0, 0.4974], ["Hf", "1b", 0.5126, 0.5, 0.8587], ["Hf", "1b", 0.7089, 0.5, 0.3413], ["Ir", "1a", 0.5218, 0, 0.1288], ["Pd", "1a", 0.7103, 0, 0.6251], ["Pd", "1b", 0.0241, 0.5, 0.7105], ["Pd", "1b", 0.1941, 0.5, 0.2224]], "relaxed_in": "r²SCAN", "starting_structure": "a guess, made by putting other elements into another crystal's structure, and relaxing or resizing it with learned potentials"}, "ground_state": {"method": "r²SCAN", "program": "our DFT code", "energy_above_hull_meV_per_atom": 1, "magnetic_order": "none"}, "notes_on_the_results": {"notes": ["By Löwdin's projections in our DFT code, Ir's d orbitals hold 7.98 electrons, and dxy + dx²−y² − (dxz + dyz)/2 − dz² is −0.05, with z along the axis of Vzz. These counts move charge from anions to cations, so they compare only between sites with like neighbours, and to about 0.03 electron. A positive imbalance makes Vzz more positive, but uneven p orbitals, which aren't counted, often outweigh it.", "The gradient at Pd1, Pd2 and Pd3 is what is left of large parts that cancel. In our repeats of gradients over 0.3 × 10²¹ V/m² that passed our other checks, our DFT code's and VASP's sizes differed by over a quarter at 3 of 36 sites of Pd.", "The gradient at Ir is less sure than the known error says.", "At Hf1, Hf2, Hf3, Hf4, Pd1, Pd2 and Pd3, a coarser mesh of k-points may change the gradient by up to a quarter, or by 0.04 × 10²¹ V/m² where it is small.", "Where the asymmetry is near 1, Vzz's sign and axis say little."]}, "run_times": {"this_property": ["Our DFT code, r²SCAN single point with electric field gradients (8 atoms, 2,688 k-points): 2.8 min on 16 vCPUs (Intel Xeon).", "Our DFT code, r²SCAN single point with electric field gradients on a coarser k-mesh as a check (8 atoms, 1,296 k-points): 42 s on 16 vCPUs (Intel Xeon).", "Our DFT code, r²SCAN single point (8 atoms, 576 k-points): 37 s on 16 vCPUs (AMD EPYC).", "Together these used 66 vCPU-minutes."]}}